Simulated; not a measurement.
{"formula": "InF2", "space_group": "C2/c", "property": "lattice thermal conductivity", "of": {"temperature_K": 300}, "method": {"name": "the phonons' Boltzmann equation with three-phonon, four-phonon and isotope scattering, and wave-like tunnelling between branches, on forces from r²SCAN", "program": "The DFT code, phono3py 4.13 and FourPhonon 1.3, with our own scripts for the force constants", "known_error": "In our test of r²SCAN near 300 K on 7 crystals with such strongly damped phonons, it was typically a factor of 1.4 from the measured value, and mostly too low."}, "notes": ["The conductivity is a mean over directions, for the perfect lattice as it is at 0 K, whether or not that survives to this temperature.", "The force constants were fitted to the forces in 118 randomly displaced supercells, with Born charges found by perturbation theory with r²SCAN.", "The strongest bonds set the cubic forces' share, which says little of a loosely held atom.", "The carriers' medians are weighted by the heat that each mode carries, and that of the free path needn't be the product of the other two. These medians follow whichever modes still carry the heat, so more scattering can raise them.", "Branches are counted from the lowest at each wavevector.", "The phonons' mesh has 594 wavevectors, and a listed mode's share of the heat is that of all its equivalent wavevectors together. The modes nearest Γ also stand for the longer waves that the mesh misses, so their shares, and those of the lowest frequencies, depend on the mesh. The four-phonon rates are sampled at random, so the lifetime and share of a mode that is scattered mostly that way can be far off.", "Tunnelling between branches is in the conductivity, and is left out of the shares of the heat and of the medians.", "An element's sites are numbered in the order in which the structure lists them.", "Wavevectors q are in the reciprocal axes of the conventional cell.", "The remaining notes are on the crystal's structure and ground state.", "The gap of a halide in r²SCAN is typically 25 to 35% too narrow, by our tests."], "caution": "Some of these results are doubtful; see the notes after them.", "structure": {"cell": {"a": 13.382, "b": 5.287, "c": 5.829, "beta": 106.36}, "sites": [["In", "4c", 0.25, 0.25, 0], ["In", "4e", 0, 0.2457, 0.25], ["F", "8f", 0.1045, 0.405, 0.9522], ["F", "8f", 0.2037, 0.0633, 0.6682]], "relaxed_in": "r²SCAN", "starting_structure": "a calculated one from the Alexandria database"}, "values": {"conductivity_W_per_m_K": 1.0, "conductivity_by_axis_W_per_m_K": {"a": 0.91, "b": 0.97, "c": 1.1}, "principal_conductivities_W_per_m_K": [0.87, 0.97, 1.1], "isotopically_pure_conductivity_W_per_m_K": 1.0, "conductivity_in_100_nm_grains_W_per_m_K": 0.92, "conductivity_by_axis_within_one_100_nm_grain_W_per_m_K": {"a": 0.84, "b": 0.89, "c": 1.1}, "frequency_below_which_heat_is_carried_in_100_nm_grains_cm-1": {"50%": 48, "90%": 409}, "percent_of_heat_by_the_lowest_three_branches_in_100_nm_grains": 51, "lattice_thermal_diffusivity_mm2_per_s": 0.44, "isochoric_heat_capacity_MJ_per_m3_K": 2.25, "heat_carriers": {"median_free_path_nm": 3.4, "median_speed_km_per_s": 1.7, "median_lifetime_ps": 2.6, "percent_of_heat_capacity_that_carries_half_the_heat": 1.7}, "frequency_below_which_heat_is_carried_cm-1": {"50%": 39, "90%": 390}, "percent_of_heat_by_frequency_cm-1": {"0 to 50": 57, "50 to 100": 14, "100 to 150": 5, "150 to 200": 4, "200 to 250": 3, "250 to 300": 5, "300 to 350": 1, "350 to 400": 2, "400 to 450": 4, "450 to 500": 4, "over 500": 2}, "percent_of_heat_by_branch": {"1": 21, "2": 20, "3": 16, "4": 3, "5": 3, "6": 3, "7 to 36": 35}, "modes_that_carry_the_most_heat": [{"branch": 3, "at": "q = (0, 1/11, 0)", "equivalent_wavevectors": 2, "frequency_cm-1": 16, "speed_km_per_s": 2.8, "lifetime_ps": 22, "percent_of_heat": 2.5}, {"branch": 2, "at": "q = (0, 0, 1/9)", "equivalent_wavevectors": 2, "frequency_cm-1": 17, "speed_km_per_s": 2.5, "lifetime_ps": 21, "percent_of_heat": 2.3}, {"branch": 1, "at": "q = (0, 1/11, 1/9)", "equivalent_wavevectors": 4, "frequency_cm-1": 12, "speed_km_per_s": 1.4, "lifetime_ps": 40, "percent_of_heat": 2.3}, {"branch": 1, "at": "q = (0, 0, 1/9)", "equivalent_wavevectors": 2, "frequency_cm-1": 11, "speed_km_per_s": 1.9, "lifetime_ps": 32, "percent_of_heat": 2.2}, {"branch": 3, "at": "q = (0, 0, 1/9)", "equivalent_wavevectors": 2, "frequency_cm-1": 19, "speed_km_per_s": 2.9, "lifetime_ps": 15, "percent_of_heat": 2.1}, {"branch": 1, "at": "q = (0, 1/11, 0)", "equivalent_wavevectors": 2, "frequency_cm-1": 11, "speed_km_per_s": 1.8, "lifetime_ps": 40, "percent_of_heat": 1.9}, {"branch": 3, "at": "q = (1/3, 0, 0)", "equivalent_wavevectors": 2, "frequency_cm-1": 28, "speed_km_per_s": 3.1, "lifetime_ps": 7.4, "percent_of_heat": 1.7}, {"branch": 1, "at": "q = (1/3, 1/11, 0)", "equivalent_wavevectors": 4, "frequency_cm-1": 18, "speed_km_per_s": 1.7, "lifetime_ps": 16, "percent_of_heat": 1.7}], "heat_capacity_weighted_anharmonic_linewidth_percent_of_frequency": 8.0, "cubic_forces_at_classical_thermal_displacements_percent_of_harmonic": 24, "four_phonon_percent_of_heat_carrying_phonons_scattering": 25, "tunnelling_percent_of_conductivity": 32}, "ground_state": {"method": "r²SCAN", "program": "dft", "energy_above_hull_meV_per_atom": 0, "magnetic_order": "none"}, "notes_on_the_results": {"notes": ["The direction of the lowest principal value lies 3° from the normal to b and c.", "The conductivity would be 25% higher without four-phonon scattering, and unchanged in the relaxation-time approximation.", "Our own correction for the longest sound waves, which phono3py's mesh samples poorly, gives 8% of the conductivity.", "The grains' walls are taken to scatter every phonon. The conductivity in grains includes 0.32 W/(m K) of tunnelling, which was calculated again with the walls' scattering added to the modes' widths. The values by axis within one grain include tunnelling.", "Tunnelling isn't calculated again for the mean values without four-phonon scattering and with one isotope of each element, but is held at 0.32 W/(m K).", "By the fitted force constants, the lowest optical mode at Γ is 39 cm⁻¹, moving the atoms mostly along c, with 84% of its kinetic energy on In (62% on In2 and 22% on In1) and 16% on F (10% on F2); and the lowest mode of the waves that double the cell, at the zone-boundary point q = (1, 0, 0), is 30 cm⁻¹, moving the atoms mostly along c, with 97% of its kinetic energy on In (97% on In2). Under 40 cm⁻¹ the fit can be off by tens of cm⁻¹, and can hide a weak instability. A mode can be low because its atoms are heavy, so these shares needn't show which atom is held most loosely.", "At 300 K its phonons are strongly damped. Heat then also shifts their frequencies, which is left out, and can change the value by a third or more.", "A separate calculation of its harmonic spectrum, by frozen waves, found no imaginary mode at its own wavevectors."]}, "run_times": {"this_property": ["Drawing of randomly displaced supercells: 2 s on 4 vCPUs (AMD EPYC).", "r²SCAN single point, 104 runs: from 7 s (48 atoms, 2×2×2 k-mesh) to 21 s (60 atoms, 16 k-points) on 16 vCPUs, summing to 21 min.", "r²SCAN single point, 18 runs (36 atoms): from 16 s (9 k-points) to 27 s (12 k-points) on 4 vCPUs (AMD EPYC), summing to 6.7 min.", "r²SCAN DFPT permittivity and Born charges with their ground state (12 atoms, 120 k-points, further k-points of its own for the field's response): 54 s on 16 vCPUs (AMD EPYC).", "phono3py and FourPhonon, phonon Boltzmann transport with three-phonon scattering and randomly sampled four-phonon processes, after a fit of force constants to given forces (12 atoms, 594 three-phonon q-points): 5.5 min on 16 vCPUs (AMD EPYC).", "Together these used 7.8 vCPU-hours."]}}